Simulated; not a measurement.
{"formula": "Zr4MoAu3", "space_group": "P4/mmm", "property": "electric field gradients and quadrupole couplings", "method": {"name": "r²SCAN", "program": "dft", "known_error": "These runs use the DFT code's usual PAW data, as the ground state did."}, "notes": ["The gradients are for atoms at rest. Vzz is the tensor's principal value of largest size. A coupling is the size of eQVzz/h, for the isotope's tabulated quadrupole moment Q (Stone, IAEA, INDC(NDS)-0833, 2021). A site's number counts its element's sites in the structure's order.", "Spin–orbit coupling is left out, which can move the gradients at and beside Au. In our tests it moved some heavy elements' by next to nothing, and Bi's in Bi₂Se₃ by over half.", "The gradients are those of the magnetic state, whose order, uneven filling of the orbitals or slight distortion can give a site a gradient or an asymmetry that the structure's symmetry forbids. Where it makes a site's atoms differ, the largest is given. An NQR line leaves out the hyperfine field of that order, which would split it.", "The remaining notes are on the crystal's structure and ground state.", "r²SCAN can give a metal moments that are too large, or that the real one lacks, and can choose the wrong order."], "caution": "Some of these results are doubtful; see the notes after them.", "structure": {"cell": {"a": 3.366, "c": 13.855}, "sites": [["Zr", "2g", 0, 0, 0.1142], ["Zr", "2g", 0, 0, 0.3712], ["Mo", "1c", 0.5, 0.5, 0], ["Au", "1d", 0.5, 0.5, 0.5], ["Au", "2h", 0.5, 0.5, 0.2403]], "relaxed_in": "r²SCAN", "starting_structure": "a calculated one from the Alexandria database"}, "values": {"sites": {"Zr1": {"Vzz_1e21_V_per_m2": 1.9, "asymmetry": 0.0, "isotope": "91Zr", "quadrupole_coupling_size_MHz": 8.07, "highest_NQR_line_MHz": 2.42}, "Zr2": {"Vzz_1e21_V_per_m2": 2.42, "asymmetry": 0.0, "isotope": "91Zr", "quadrupole_coupling_size_MHz": 10.3, "highest_NQR_line_MHz": 3.09}, "Mo": {"Vzz_1e21_V_per_m2": 10.2, "asymmetry": 0.0, "isotope": "95Mo", "quadrupole_coupling_size_MHz": 5.43, "highest_NQR_line_MHz": 1.63}, "Au1": {"Vzz_1e21_V_per_m2": -3.09, "asymmetry": 0.0, "Vzz_axis": "along c", "isotope": "197Au", "quadrupole_coupling_size_MHz": 40.8, "highest_NQR_line_MHz": 20.4}, "Au2": {"Vzz_1e21_V_per_m2": -11.1, "asymmetry": 0.0, "Vzz_axis": "along c", "isotope": "197Au", "quadrupole_coupling_size_MHz": 147, "highest_NQR_line_MHz": 73.6}}}, "ground_state": {"method": "r²SCAN", "program": "dft", "energy_above_hull_meV_per_atom": 53, "magnetic_order": "antiferromagnetic", "kind_of_order_is_decided_in_this_method": false}, "notes_on_the_results": {"notes": ["At Au1, a coarser mesh of k-points changes the gradient by 13%.", "By Löwdin's projections in the DFT code, Au1's d orbitals hold 9.55 electrons, and dxy + dx²−y² − (dxz + dyz)/2 − dz² is +0.01, with z along the axis of Vzz; Au2's d orbitals hold 9.55 electrons, and dxy + dx²−y² − (dxz + dyz)/2 − dz² is +0.02, with z along the axis of Vzz. These counts move charge from anions to cations, so they compare only between sites with like neighbours, and to about 0.03 electron. A positive imbalance makes Vzz more positive, but uneven p orbitals, which aren't counted, often outweigh it.", "The gradient at Au1 and Au2 is less sure than the known error says. Those of linear gold(I) were 11 to 38% too small, and those of square-planar gold(III) up to 1.9 mm/s off, most of all where the measured one is near zero.", "At Zr1, Zr2 and Mo, a coarser mesh of k-points may change the gradient by up to a quarter, or by 0.04 × 10²¹ V/m² where it is small.", "The remaining notes are on the crystal's structure and ground state.", "The magnetic order is undecided, since the lowest states are too close to rank with confidence."]}, "run_times": {"this_property": ["r²SCAN single point with electric field gradients (16 atoms, 784 k-points, spin-polarised): 1.8 min on 16 vCPUs (Intel Xeon).", "r²SCAN single point with electric field gradients on a coarser k-mesh as a check (16 atoms, 288 k-points, spin-polarised): 5.3 min on 4 vCPUs (Intel Xeon).", "r²SCAN single point (16 atoms, 288 k-points, spin-polarised): 44 s on 16 vCPUs (AMD EPYC).", "Together these used 62 vCPU-minutes."]}}